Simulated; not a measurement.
{"formula": "Ag2InGaTe4", "space_group": "I-4", "property": "self-trapping of a carrier as a small polaron", "of": {"carrier": "hole"}, "method": {"name": "r²SCAN+rVV10 supercell at one k-point, searched from several distortions in PBEsol, with the carrier's self-interaction avoided by taking its energy from an orbital of the distorted, neutral cell and its forces from a run with a twentieth of it", "program": "VASP 6.6.1, with our DFT code for the permittivities", "known_error": "In 34 cases in oxides and halides, of which only three were free holes, it agreed with measurement on whether a carrier traps itself."}, "notes": ["A starting distortion around a single atom was calculated for Te and Ag, and for no other element.", "Only a few of the crystal's bonds and sites were distorted, so a trap elsewhere isn't ruled out.", "The values leave out spin–orbit coupling.", "The remaining notes are on the crystal's structure and ground state.", "r²SCAN+rVV10 puts Cu's and Ag's filled d levels too high, so such a compound's gap is typically 0.6 to 1.1 eV too narrow, and can close.", "With spin–orbit coupling a gap in r²SCAN+rVV10 is usually too narrow, so it needn't be nearer the real one than the gap without."], "values": {"trapping_energy_eV": 0.0}, "structure": {"cell": {"a": 6.398, "c": 12.418}, "sites": [["Ag", "2a", 0, 0, 0], ["Ag", "2c", 0, 0.5, 0.25], ["In", "2b", 0, 0, 0.5], ["Ga", "2d", 0, 0.5, 0.75], ["Te", "8g", 0.2373, 0.2573, 0.8697]], "relaxed_in": "r²SCAN+rVV10", "starting_structure": "a calculated one from the Materials Project"}, "ground_state": {"method": "r²SCAN+rVV10", "program": "our DFT code", "energy_above_hull_meV_per_atom": 2, "magnetic_order": "none"}, "notes_on_the_results": {"notes": ["The supercell has 48 atoms, and its images lie 11.9 Å apart. In that cell, at one mean-value k-point, away from Γ, VASP relaxed five starting distortions with PBEsol, in which none bound the hole, and then the likeliest of them with r²SCAN+rVV10. In r²SCAN+rVV10, at that k-point, the undistorted cell's highest filled orbital is 64% on Te and 30% on Ag, counting only what lies within spheres about the atoms.", "No self-trapped hole was found. From the likeliest starting structure it spread too far to count as localised in both functionals, even when the forces that it exerts on the atoms were artificially increased. So the trapping energy is given as 0. A large polaron, wider than the cell, isn't ruled out."]}, "run_times": {"this_property": ["Our DFT code, r²SCAN single point, 2 runs (8 atoms): 10 s (36 k-points) and 18 s (144 k-points) on 4 vCPUs (AMD EPYC).", "Our DFT code, r²SCAN single point with band energies, 2 runs (8 atoms, 5×5×5 k-mesh): 13 s (bands at 3 k-points) and 27 s (bands at 80 k-points) on 4 vCPUs (AMD EPYC).", "Our DFT code, r²SCAN DFPT Γ-point phonons, permittivity and Born charges with their ground state (8 atoms, 144 k-points, further k-points of its own for the field's response): 1.9 min on 16 vCPUs (AMD EPYC).", "pydefect, finite-size charge corrections: 3 s on 4 vCPUs (AMD EPYC)."]}}